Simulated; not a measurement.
{"series": "recombinative desorption, as the reaction changes (crystal: Si; face: (001)-2×1; cover of the other sites: H; site: the two atoms of one dimer; a guest atom: with one Ga atom just under the site)", "what_changes": "the reaction", "about": "These values are gathered from the members' own records, and the series may have further members that aren't given here. A pair of members is compared in the methods that have both. The methods disagree on it if two put it in opposite orders, each by more than any stated margin, and it's otherwise too close to tell if one is within that margin. Signs are counted likewise. A percentage is null where the mean size is within the margin. Agreement between methods doesn't show that they're right.", "quantities": [{"quantity": "the barrier from the lowest earlier minimum on the surface to the saddle, in eV", "methods_and_checks": ["Plane-wave PAW DFT on slabs in the DFT code, with no zero-point terms. A learned potential proposed the structures, r²SCAN+rVV10 converged them, and any other method is a single point on those. This sort of step missed our check against measurements. Against 6 measured barriers to the desorption of H₂ from Si, Ge and diamond, and of HCl and HBr from Ge, with zero-point terms added and the lowest of our mechanisms for each, r²SCAN+rVV10 was off by 0.33 eV on average (15% of their mean size), and too high in 4. On the same structures the error was 0.34 eV (15%) in HSE06-D3(BJ), 0.43 eV (19%) in rev-vdW-DF2, 0.49 eV (21%) in RPBE. Of 8 differences over 0.3 eV between those cases, r²SCAN+rVV10 had the right sign in 8, and was off by 0.63 eV (39%) on average. Most of the references rest on desorption peaks with an assumed prefactor, and are uncertain by about 15%. The largest misses, on diamond, are each for one mechanism. RPBE has no dispersion term, so can put a state that dispersion binds, as it does a large adsorbed molecule, far too high. The methods' agreement is therefore also counted without it."], "members": [{"member": "Cl* + H* → HCl(g), at the two atoms of one dimer (Si–Cl and Si–H)", "r²SCAN+rVV10": 2.23, "HSE06-D3(BJ)": 2.09, "rev-vdW-DF2": 2.15, "RPBE": 2.19}, {"member": "H* + H* → H₂(g), at the two atoms of one dimer (Si–H and Si–H)", "note": "The program warned of one of its states in HSE06-D3(BJ).", "r²SCAN+rVV10": 1.98, "HSE06-D3(BJ)": 1.82, "rev-vdW-DF2": 2.01, "RPBE": 2.05}], "agreement": {"margin": 0.03, "all methods but RPBE": {"on_each_member's_sign": {"agree": 2, "disagree": 0}, "on_each_pair's_order": {"agree": 1, "disagree": 0}}, "all methods": {"on_each_member's_sign": {"agree": 2, "disagree": 0}, "on_each_pair's_order": {"agree": 1, "disagree": 0}}, "HSE06-D3(BJ) against r²SCAN+rVV10": {"on_each_member's_sign": {"agree": 2, "disagree": 0}, "on_each_pair's_order": {"agree": 1, "disagree": 0}, "mean_difference": -0.15, "mean_absolute_difference_as_percent_of_the_mean_size": 7.1, "mean_absolute_difference_in_changes_between_members_as_percent_of_their_mean_size": 8.0}, "rev-vdW-DF2 against r²SCAN+rVV10": {"on_each_member's_sign": {"agree": 2, "disagree": 0}, "on_each_pair's_order": {"agree": 1, "disagree": 0}, "mean_difference": -0.025, "mean_absolute_difference_as_percent_of_the_mean_size": 2.6, "mean_absolute_difference_in_changes_between_members_as_percent_of_their_mean_size": 44.0}, "RPBE against r²SCAN+rVV10": {"on_each_member's_sign": {"agree": 2, "disagree": 0}, "on_each_pair's_order": {"agree": 1, "disagree": 0}, "mean_difference": 0.015, "mean_absolute_difference_as_percent_of_the_mean_size": 2.6, "mean_absolute_difference_in_changes_between_members_as_percent_of_their_mean_size": 44.0}}}, {"quantity": "the largest rise on the whole way from the reactants to the products, any desorption included, in eV", "methods_and_checks": ["Plane-wave PAW DFT on slabs in the DFT code, with no zero-point terms. A learned potential proposed the structures, r²SCAN+rVV10 converged them, and any other method is a single point on those. This sort of step missed our check against measurements. Against 6 measured barriers to the desorption of H₂ from Si, Ge and diamond, and of HCl and HBr from Ge, with zero-point terms added and the lowest of our mechanisms for each, r²SCAN+rVV10 was off by 0.33 eV on average (15% of their mean size), and too high in 4. On the same structures the error was 0.34 eV (15%) in HSE06-D3(BJ), 0.43 eV (19%) in rev-vdW-DF2, 0.49 eV (21%) in RPBE. Of 8 differences over 0.3 eV between those cases, r²SCAN+rVV10 had the right sign in 8, and was off by 0.63 eV (39%) on average. Most of the references rest on desorption peaks with an assumed prefactor, and are uncertain by about 15%. The largest misses, on diamond, are each for one mechanism. RPBE has no dispersion term, so can put a state that dispersion binds, as it does a large adsorbed molecule, far too high. The methods' agreement is therefore also counted without it."], "members": [{"member": "Cl* + H* → HCl(g), at the two atoms of one dimer (Si–Cl and Si–H)", "r²SCAN+rVV10": 2.33, "HSE06-D3(BJ)": 2.14, "rev-vdW-DF2": 2.26, "RPBE": 2.19}, {"member": "H* + H* → H₂(g), at the two atoms of one dimer (Si–H and Si–H)", "note": "The program warned of one of its states in HSE06-D3(BJ).", "r²SCAN+rVV10": 1.98, "HSE06-D3(BJ)": 1.82, "rev-vdW-DF2": 2.01, "RPBE": 2.05}], "agreement": {"margin": 0.03, "all methods but RPBE": {"on_each_member's_sign": {"agree": 2, "disagree": 0}, "on_each_pair's_order": {"agree": 1, "disagree": 0}}, "all methods": {"on_each_member's_sign": {"agree": 2, "disagree": 0}, "on_each_pair's_order": {"agree": 1, "disagree": 0}}, "HSE06-D3(BJ) against r²SCAN+rVV10": {"on_each_member's_sign": {"agree": 2, "disagree": 0}, "on_each_pair's_order": {"agree": 1, "disagree": 0}, "mean_difference": -0.175, "mean_absolute_difference_as_percent_of_the_mean_size": 8.1, "mean_absolute_difference_in_changes_between_members_as_percent_of_their_mean_size": 8.6}, "rev-vdW-DF2 against r²SCAN+rVV10": {"on_each_member's_sign": {"agree": 2, "disagree": 0}, "on_each_pair's_order": {"agree": 1, "disagree": 0}, "mean_difference": -0.02, "mean_absolute_difference_as_percent_of_the_mean_size": 2.3, "mean_absolute_difference_in_changes_between_members_as_percent_of_their_mean_size": 28.6}, "RPBE against r²SCAN+rVV10": {"on_each_member's_sign": {"agree": 2, "disagree": 0}, "on_each_pair's_order": {"agree": 1, "disagree": 0}, "mean_difference": -0.035, "mean_absolute_difference_as_percent_of_the_mean_size": 4.9, "mean_absolute_difference_in_changes_between_members_as_percent_of_their_mean_size": 60.0}}}, {"quantity": "the reaction energy, in eV", "methods_and_checks": ["Plane-wave PAW DFT on slabs in the DFT code, with no zero-point terms. A learned potential proposed the structures, r²SCAN+rVV10 converged them, and any other method is a single point on those. This sort of step missed our check against measurements. Against 6 measured barriers to the desorption of H₂ from Si, Ge and diamond, and of HCl and HBr from Ge, with zero-point terms added and the lowest of our mechanisms for each, r²SCAN+rVV10 was off by 0.33 eV on average (15% of their mean size), and too high in 4. On the same structures the error was 0.34 eV (15%) in HSE06-D3(BJ), 0.43 eV (19%) in rev-vdW-DF2, 0.49 eV (21%) in RPBE. Of 8 differences over 0.3 eV between those cases, r²SCAN+rVV10 had the right sign in 8, and was off by 0.63 eV (39%) on average. Most of the references rest on desorption peaks with an assumed prefactor, and are uncertain by about 15%. The largest misses, on diamond, are each for one mechanism. RPBE has no dispersion term, so can put a state that dispersion binds, as it does a large adsorbed molecule, far too high. The methods' agreement is therefore also counted without it."], "members": [{"member": "Cl* + H* → HCl(g), at the two atoms of one dimer (Si–Cl and Si–H)", "r²SCAN+rVV10": 2.33, "HSE06-D3(BJ)": 2.14, "rev-vdW-DF2": 2.26, "RPBE": 1.97}, {"member": "H* + H* → H₂(g), at the two atoms of one dimer (Si–H and Si–H)", "note": "The program warned of one of its states in HSE06-D3(BJ).", "r²SCAN+rVV10": 1.43, "HSE06-D3(BJ)": 1.26, "rev-vdW-DF2": 1.36, "RPBE": 1.27}], "agreement": {"margin": 0.03, "all methods but RPBE": {"on_each_member's_sign": {"agree": 2, "disagree": 0}, "on_each_pair's_order": {"agree": 1, "disagree": 0}}, "all methods": {"on_each_member's_sign": {"agree": 2, "disagree": 0}, "on_each_pair's_order": {"agree": 1, "disagree": 0}}, "HSE06-D3(BJ) against r²SCAN+rVV10": {"on_each_member's_sign": {"agree": 2, "disagree": 0}, "on_each_pair's_order": {"agree": 1, "disagree": 0}, "mean_difference": -0.18, "mean_absolute_difference_as_percent_of_the_mean_size": 9.6, "mean_absolute_difference_in_changes_between_members_as_percent_of_their_mean_size": 2.2}, "rev-vdW-DF2 against r²SCAN+rVV10": {"on_each_member's_sign": {"agree": 2, "disagree": 0}, "on_each_pair's_order": {"agree": 1, "disagree": 0}, "mean_difference": -0.07, "mean_absolute_difference_as_percent_of_the_mean_size": 3.7, "mean_absolute_difference_in_changes_between_members_as_percent_of_their_mean_size": 0.0}, "RPBE against r²SCAN+rVV10": {"on_each_member's_sign": {"agree": 2, "disagree": 0}, "on_each_pair's_order": {"agree": 1, "disagree": 0}, "mean_difference": -0.26, "mean_absolute_difference_as_percent_of_the_mean_size": 13.8, "mean_absolute_difference_in_changes_between_members_as_percent_of_their_mean_size": 22.2}}}]}